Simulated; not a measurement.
{"formula": "InAlCrF6", "space_group": "C2", "property": "electronic permittivity and Born charges", "method": {"name": "HSE06 perturbation theory, with the ions held, on the structure from r²SCAN+U (U = 1 eV on Cr), in its magnetic order", "program": "dft", "known_error": "In our tests of HSE06 on 15 magnetic insulators, beside four in which it gave no value or didn't finish, the electronic permittivity was typically 6% from the measured one, and no crystal's mean error was much over 10%, except in two compounds of Eu, whose values were 20 and 51% too high."}, "notes": ["The indices and the reflectance, at normal incidence, hold well below the gap and above the vibrations, and the polarisability is by Clausius and Mossotti's relation. A single permittivity is a mean over directions, and the single index and the reflectance follow from the mean electronic permittivity. The principal indices are listed lowest first, and the birefringence is their spread.", "Tensors have x along a and y in the plane of a and b, and a Born tensor is that of the atom at its site's listed position, with a row for each direction of the field. An element's sites are numbered in the structure's order.", "The structure's stability wasn't tested in HSE06.", "The remaining notes are on the crystal's structure and ground state.", "In our tests on five chlorides and bromides, the gap in r²SCAN with a U was up to 1.5 eV too narrow. We have tested no fluoride, whose gap may be several eV too narrow.", "r²SCAN+U can choose the wrong magnetic order, or give one to a crystal that really has none."], "caution": "The crystal's structure or ground state is in some doubt; see the notes after the results.", "structure": {"cell": {"a": 5.537, "b": 8.86, "c": 5.88, "beta": 91.19}, "sites": [["In", "2a", 0, 0, 0], ["Al", "2b", 0, 0.3226, 0.5], ["Cr", "2b", 0, 0.6607, 0.5], ["F", "4c", 0.1165, 0.4801, 0.6758], ["F", "4c", 0.1304, 0.189, 0.6928], ["F", "4c", 0.2144, 0.816, 0.6516]], "relaxed_in": "r²SCAN+U (U = 1 eV on Cr)", "starting_structure": "a calculated one from the Alexandria database"}, "values": {"electronic_permittivity": 2.36, "refractive_index": 1.54, "principal_refractive_indices": [1.531, 1.54, 1.543], "birefringence": 0.012, "reflectance_below_the_gap": 0.045, "electronic_polarisability_Å3_per_formula_unit": 10.8, "electronic_permittivity_tensor": [[2.36, 0, -0.01], [0, 2.38, 0], [-0.01, 0, 2.35]], "born_charges_e": [{"site": "In", "mean": 1.68, "tensor": [[1.31, 0, -0.09], [0, 1.47, 0], [-0.09, 0, 2.25]]}, {"site": "Al", "mean": 3.0, "tensor": [[3.11, 0, -0.03], [0, 3.16, 0], [0.06, 0, 2.74]]}, {"site": "Cr", "mean": 2.2, "tensor": [[2.33, 0, 0.12], [0, 2.47, 0], [0.05, 0, 1.81]]}, {"site": "F1", "mean": -1.12, "tensor": [[-1.01, -0.04, -0.4], [0.01, -1.27, 0.02], [-0.41, 0.08, -1.08]]}, {"site": "F2", "mean": -1.2, "tensor": [[-1.09, -0.03, 0.22], [-0.03, -1.22, 0.54], [0.21, 0.52, -1.29]]}, {"site": "F3", "mean": -1.12, "tensor": [[-1.28, -0.14, 0.19], [-0.13, -1.06, -0.34], [0.19, -0.31, -1.03]]}]}, "ground_state": {"method": "r²SCAN+U", "program": "dft", "energy_above_hull_meV_per_atom": 105, "magnetic_order": "ferromagnetic", "kind_of_order_is_decided_in_this_method": false}, "notes_on_the_results": {"notes": ["The remaining notes are on the crystal's structure and ground state.", "The magnetic order is undecided, since the lowest states are too close to rank with confidence.", "The gap depends on the order: in r²SCAN+U and on the same k-points, another state, with opposed spins and no net moment, has a gap that is 0.07 eV wider."]}, "run_times": {"this_property": ["HSE06 single point (9 atoms, 32 k-points, spin-polarised): 68 s on 16 vCPUs (AMD EPYC).", "HSE06 DFPT permittivity and Born charges with their ground state (9 atoms, 32 k-points, further k-points of its own for the field's response, spin-polarised): 2.0 min on 16 vCPUs (AMD EPYC).", "Together these used 50 vCPU-minutes."]}}